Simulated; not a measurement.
{"formula": "As2Se3", "space_group": "P2_1/c", "property": "a dopant's or impurity's charge states, levels and formation energy", "of": {"defect": "interstitial B"}, "series": ["Guests between the atoms in As2Se3 (P2_1/c)", "B between the atoms in different crystals"], "results": {"r²SCAN+rVV10": {"method": {"name": "r²SCAN+rVV10 supercell at one k-point, searched from several starting structures in PBEsol, corrected for its size, and set against HSE06's band edges, with the energies of the states that are stable or nearly so from a larger supercell of 120 atoms at four k-points", "program": "VASP 6.6.1 for the supercells and the alignment of the band edges, and our DFT code for the host's permittivities, gap in HSE06 and competing phases, with our own scripts for the search, the relaxations and the size correction", "known_error": "As it's run here, against 10 measured levels of interstitials (all in Si or Ge), this method was 0.08 eV off on average, or 7% of the gap (18% at worst), where guessing mid-gap is 27% off. Any that it didn't find in the gap (2) count as at its edge. That passed our mark. The tests of the method as it's run here weren't blind: the calculation, and our rules for which values count, were refined after results on those cases had been seen, though nothing was fitted to them. Formation energies were checked only for 8 interstitial 3d metals in Si, and were 0.43 eV (16%) from measured ones on average, and mostly too low.", "formation_energies": "They are VASP's, all raised by 0.01 eV, which is our DFT code's difference from it on single points at a charge of +1, each with its own elements. That is because VASP's PAW files here are lighter."}, "values": {"host_band_gap_in_HSE06_eV": 2.0, "stable_charges": [3, 1, 0, -1], "transition_levels": [{"charges": "+3/+1", "above_valence_band_eV": 0.19, "below_conduction_band_eV": 1.81}, {"charges": "+1/0", "above_valence_band_eV": 1.0, "below_conduction_band_eV": 1.0}, {"charges": "0/-1", "above_valence_band_eV": 1.27, "below_conduction_band_eV": 0.73}], "formation_energy_with_fermi_level_at_valence_band_top_eV": {"+3": 0.25, "+2": 0.98, "+1": 0.63, "0": 1.63, "-1": 2.9}, "formation_energy_with_fermi_level_in_mid_gap_eV": 1.63, "growth_for_these_energies": {"favours_the_defect": "most", "chemical_potentials_from_elements_at_0_K_eV": {"B": -0.24}, "in_equilibrium_with": ["solid B₆As from the Materials Project", "solid BSe from our own calculations"]}, "unpaired_electrons": {"+3": 0, "+1": 0, "0": 1, "-1": 0}, "capture_of_a_carrier": {"check_of_the_relaxation_energy": {"method": "r²SCAN+rVV10 in VASP, on its own structures, corrected for each cell's size", "in_the_first_supercell_at_one_k_point_eV": 0.4, "in_120_atoms_with_four_k_points_eV": 0.43}, "charge_before": 0, "captures": "hole", "zero_phonon_line_eV": 1.0, "relaxation_energy_eV": 0.4, "mean_phonon_energy_meV": 13, "huang_rhys_factor": 30.5, "classical_barrier_to_nonradiative_capture_eV": 0.22, "emission_peak_if_radiative_eV": 0.6, "emission_width_at_300_K_eV": 0.34}}, "bader_charges": {"method": "Bader's partition of r²SCAN+rVV10's density in our DFT code, on VASP's structures and spins, in units of e. They are usually much smaller than formal charges.", "by_the_cell's_charge": {"+3": {"guest": 0.99, "nearest_neighbours": [{"element": "Se", "count": 3, "mean_charge": -0.44, "in_the_perfect_crystal": -0.34}]}, "+1": {"guest": 0.63, "nearest_neighbours": [{"element": "As", "count": 1, "mean_charge": 0.32, "in_the_perfect_crystal": 0.53}, {"element": "Se", "count": 3, "mean_charge": -0.43, "in_the_perfect_crystal": -0.36}]}, "0": {"guest": 0.63, "nearest_neighbours": [{"element": "As", "count": 1, "mean_charge": 0.16, "in_the_perfect_crystal": 0.53}, {"element": "Se", "count": 3, "mean_charge": -0.45, "in_the_perfect_crystal": -0.36}]}, "−1": {"guest": 0.64, "nearest_neighbours": [{"element": "As", "count": 1, "mean_charge": 0.03, "in_the_perfect_crystal": 0.53}, {"element": "Se", "count": 3, "mean_charge": -0.47, "in_the_perfect_crystal": -0.36}]}}}, "second_code": {"method": "Our DFT code repeated the stable states in r²SCAN+rVV10 as single points on VASP's structures and spins, with its own PAW files and its own energies of the elements. It then searched each for a lower electronic state, with the spin free and the atoms held. The structures, the band edges, any change in a larger supercell and any hydrogen-like estimate are taken from the first calculation, so those aren't checked.", "levels_above_valence_band": {"(+3/+1)": {"VASP_eV": 0.19, "dft_eV": 0.19, "difference_as_percent_of_the_gap": -0.2}, "(+1/0)": {"VASP_eV": 1.0, "dft_eV": 1.01, "difference_as_percent_of_the_gap": 0.3}, "(0/−1)": {"VASP_eV": 1.27, "dft_eV": 1.28, "difference_as_percent_of_the_gap": 0.5}}, "formation_energy_from_the_elements_in_mid_gap": {"VASP_eV": 1.38, "dft_eV": 1.39, "difference_as_percent": 0.6}, "search_by_charge": {"+3": "It found no state more than 0.05 eV lower.", "+1": "It found no state more than 0.05 eV lower.", "0": "It found no state more than 0.05 eV lower.", "−1": "It found no state more than 0.05 eV lower."}}, "g0w0": {"method": "Our DFT code ran G₀W₀ from r²SCAN, without spin–orbit coupling, on the host's own cell, with a k-mesh of 4×2×2, and on the defect's closed shells, with the supercell's 60 sites and one k-point. A closed shell's quasiparticle gives the level with the atoms held, and our own code corrects that for the cell's size, taking its charge as a point. VASP's energy of the relaxation that follows is added where an electron leaves, and subtracted where one arrives. A level that takes several electrons at once is the mean of its steps. These levels weren't converged in the cell's size or checked against measurements, and a d or f level can depend strongly on the functional from which G₀W₀ starts.", "host's_gap_eV": 2.13, "levels": {"(+1/0)": {"r²SCAN+rVV10's_level_as_percent_of_HSE06's_gap": 50, "G₀W₀'s_level_above_its_valence_band_eV": 1.14, "as_percent_of_its_gap": 54, "steps": [{"from_charge": 1, "to_charge": 0, "G₀W₀'s_level_with_the_atoms_held_eV": 1.57, "r²SCAN+rVV10's_relaxation_energy_eV": 0.45, "change_in_a_larger_supercell_eV": 0.02}]}, "(0/−1)": {"r²SCAN+rVV10's_level_as_percent_of_HSE06's_gap": 64, "G₀W₀'s_level_above_its_valence_band_eV": 1.4, "as_percent_of_its_gap": 66, "steps": [{"from_charge": -1, "to_charge": 0, "G₀W₀'s_level_with_the_atoms_held_eV": 1.14, "r²SCAN+rVV10's_relaxation_energy_eV": 0.24, "change_in_a_larger_supercell_eV": 0.02}]}}}}, "HSE06": {"method": {"name": "HSE06 supercell at one k-point, with the atoms relaxed from where r²SCAN+rVV10 left them after a search in PBEsol, and corrected for its size, with r²SCAN+rVV10's changes of energy in a larger supercell of 120 atoms at four k-points", "program": "Our DFT code, after the semilocal runs in VASP 6.6.1, with our own scripts for the search, the relaxations and the size correction", "known_error": "As it's run here, against 9 measured levels of interstitials (all in Si or Ge), this method was 0.13 eV off on average, or 12% of the gap (28% at worst), where guessing mid-gap is 26% off. Any that it didn't find in the gap (2) count as at its edge. That missed our pass mark, since it lacked over a fifth of the levels. It gave no value for 1 more. The tests of the method as it's run here weren't blind: the calculation, and our rules for which values count, were refined after results on those cases had been seen, though nothing was fitted to them."}, "values": {"host_band_gap_eV": 2.04, "stable_charges": [3, 1, 0, -1], "transition_levels": [{"charges": "+3/+1", "above_valence_band_eV": 0.17, "below_conduction_band_eV": 1.86}, {"charges": "+1/0", "above_valence_band_eV": 1.08, "below_conduction_band_eV": 0.95}, {"charges": "0/-1", "above_valence_band_eV": 1.34, "below_conduction_band_eV": 0.7}], "capture_of_a_carrier": {"check_of_the_relaxation_energy": {"method": "r²SCAN+rVV10 in VASP, on its own structures, corrected for each cell's size", "in_the_first_supercell_at_one_k_point_eV": 0.4, "in_120_atoms_with_four_k_points_eV": 0.43}, "charge_before": 0, "captures": "hole", "zero_phonon_line_eV": 1.08, "relaxation_energy_eV": 0.52, "mean_phonon_energy_meV": 12, "huang_rhys_factor": 42.4, "classical_barrier_to_nonradiative_capture_eV": 0.15, "emission_peak_if_radiative_eV": 0.56, "emission_width_at_300_K_eV": 0.39}}}, "DD-RSH-CAM": {"method": {"name": "DD-RSH-CAM supercell at one k-point, with the atoms relaxed from where r²SCAN+rVV10 left them after a search in PBEsol, and corrected for its size, with r²SCAN+rVV10's changes of energy in a larger supercell of 120 atoms at four k-points", "program": "Our DFT code, after the semilocal runs in VASP 6.6.1, with our own scripts for the search, the relaxations and the size correction", "known_error": "As it's run here, against 9 measured levels of interstitials (all in Si or Ge), this method was 0.23 eV off on average, or 20% of the gap (54% at worst), and mostly too high, where guessing mid-gap is 26% off. Any that it didn't find in the gap (2) count as at its edge. That missed our pass mark, since it lacked over a fifth of the levels. It gave no value for 1 more. The tests of the method as it's run here weren't blind: the calculation, and our rules for which values count, were refined after results on those cases had been seen, though nothing was fitted to them."}, "values": {"host_band_gap_eV": 2.16, "stable_charges": [3, 1, 0, -1], "transition_levels": [{"charges": "+3/+1", "above_valence_band_eV": 0.25, "below_conduction_band_eV": 1.91}, {"charges": "+1/0", "above_valence_band_eV": 1.16, "below_conduction_band_eV": 1.0}, {"charges": "0/-1", "above_valence_band_eV": 1.4, "below_conduction_band_eV": 0.75}], "capture_of_a_carrier": {"check_of_the_relaxation_energy": {"method": "r²SCAN+rVV10 in VASP, on its own structures, corrected for each cell's size", "in_the_first_supercell_at_one_k_point_eV": 0.4, "in_120_atoms_with_four_k_points_eV": 0.43}, "charge_before": 0, "captures": "hole", "zero_phonon_line_eV": 1.16, "relaxation_energy_eV": 0.52, "mean_phonon_energy_meV": 13, "huang_rhys_factor": 41.0, "classical_barrier_to_nonradiative_capture_eV": 0.2, "emission_peak_if_radiative_eV": 0.64, "emission_width_at_300_K_eV": 0.39}}}}, "agreement": "The functionals r²SCAN+rVV10, HSE06 and DD-RSH-CAM agree that this defect can turn positive (a donor level) or negative (an acceptor level), and that it is stable at a charge of +3, +1, 0 and −1. A level counts here however deep it is, and needn't dope the crystal. Of the levels that can be compared, (+3/+1) differs most: r²SCAN+rVV10, HSE06 and DD-RSH-CAM put it 10%, 8% and 12% of the way up their gaps, and differ by 4% of the gap. These results aren't independent: the hybrids start from r²SCAN+rVV10's structures and spins, or from each other's, and try no other charge, and r²SCAN+rVV10 takes HSE06's band edges.", "formation_energy_from_the_elements_in_mid_gap": {"about": "The guest comes from its element at 0 K, and any atom that it replaces returns to its own, so no compound limits their chemical potentials. The Fermi level is in the middle of HSE06's gap, and each method has its own lowest charge there. The elements have r²SCAN's structures and magnetic orders in each method, but for weak moments and moves worth under 0.05 eV, and any change that r²SCAN found in a larger supercell is added in each. Unless it's noted otherwise, the r²SCAN and rev-vdW-DF2 values are VASP's, shifted by our DFT code's difference from it on single points in r²SCAN. The HSE06 value comes from the same code and supercells as its levels, with no dispersion forces. The rev-vdW-DF2 value comes from single points in VASP on r²SCAN's structures and spins, at each charge within 0.5 eV of the lowest in r²SCAN. HSE06's and rev-vdW-DF2's formation energies haven't been checked against measurements.", "r²SCAN+rVV10": {"program": "VASP, shifted towards our DFT code", "charge": 1, "energy_eV": 1.39}, "HSE06": {"program": "our DFT code", "charge": 1, "energy_eV": 1.4, "by_charge_with_fermi_level_at_valence_band_top_eV": {"+3": 0.04, "+1": 0.38, "0": 1.47, "−1": 2.8}}, "rev-vdW-DF2": {"program": "VASP, shifted towards our DFT code", "charge": 1, "energy_eV": 1.15}, "agreement": {"on_the_sign": "they agree", "spread_eV": 0.25, "spread_as_percent_of_the_mean_size": 19}}, "explaining_quantities": {"about": "These are for the first supercell, and the charges that came out stable, except those whose energy is only an estimate. Each functional relaxes from the last one's structure, and stops once it's predicted to gain under 8 meV more (16 in r²SCAN, after its first step), so distances may be a few hundredths of an Å off its own minimum, or still the last one's. One k-point can split bonds that should be equal, by as much as 6% for a soft centre in a narrow gap, and so a splitting of that size doesn't show a real distortion. A guest's move off its site may be false too. Orbitals are Kohn–Sham ones at the supercell's one k-point, which misses the band edges, and count from that functional's own valence-band top with no correction for the cell's charge, so they aren't transition levels. The nearest atoms needn't all be bonded.", "host_band_edges_on_r²SCAN+rVV10's_structure_with_the_mean_potentials_aligned": {"r²SCAN+rVV10": {"valence_band_top_eV": 0.0, "conduction_band_bottom_eV": 1.48}, "HSE06": {"valence_band_top_eV": -0.25, "conduction_band_bottom_eV": 1.75}}, "host_static_permittivity_in_r²SCAN_principal_values": [7.4, 12.0, 14.9], "r²SCAN+rVV10": {"moments_and_shares": "within VASP's atomic spheres", "by_charge": {"+3": {"nearest_atoms_Å": {"Se": [1.93, 1.94, 1.99], "As": [2.95]}, "largest_move_of_a_host_atom_Å": 0.76, "the_cell's_moment_μB": 0, "highest_filled_orbital": {"eV": -0.12, "percent_on_the_guest": 0}, "lowest_empty_orbital": {"eV": 1.34, "percent_on_the_guest": 5}}, "+1": {"nearest_atoms_Å": {"Se": [2.05, 2.07, 2.09], "As": [2.11]}, "largest_move_of_a_host_atom_Å": 1.45, "the_cell's_moment_μB": 0, "highest_filled_orbital": {"eV": -0.05, "percent_on_the_guest": 0}, "lowest_empty_orbital": {"eV": 1.24, "percent_on_the_guest": 1}}, "0": {"nearest_atoms_Å": {"Se": [2.05, 2.06, 2.1], "As": [2.07]}, "largest_move_of_a_host_atom_Å": 1.46, "the_cell's_moment_μB": 1, "moment_on_the_guest_μB": -0.01, "highest_filled_orbital": {"eV": 0.52, "percent_on_the_guest": 0}, "lowest_empty_orbital": {"eV": 1.07, "percent_on_the_guest": 0}}, "-1": {"nearest_atoms_Å": {"Se": [2.04, 2.07, 2.11], "As": [2.05]}, "largest_move_of_a_host_atom_Å": 1.45, "the_cell's_moment_μB": 0, "highest_filled_orbital": {"eV": 0.7, "percent_on_the_guest": 0}, "lowest_empty_orbital": {"eV": 1.61, "percent_on_the_guest": 0}}}}, "HSE06": {"moments_and_shares": "Hirshfeld's and Voronoi's, in our DFT code", "by_charge": {"+3": {"nearest_atoms_Å": {"Se": [1.93, 1.93, 1.98], "As": [2.91]}, "largest_move_of_a_host_atom_Å": 0.81, "the_cell's_moment_μB": 0, "highest_filled_orbital": {"eV": -0.14, "percent_on_the_guest": 0}, "lowest_empty_orbital": {"eV": 1.86, "percent_on_the_guest": 7}}, "+1": {"nearest_atoms_Å": {"Se": [2.04, 2.06, 2.08], "As": [2.11]}, "largest_move_of_a_host_atom_Å": 1.46, "the_cell's_moment_μB": 0, "highest_filled_orbital": {"eV": -0.05, "percent_on_the_guest": 1}, "lowest_empty_orbital": {"eV": 1.75, "percent_on_the_guest": 2}}, "0": {"nearest_atoms_Å": {"Se": [2.04, 2.04, 2.09], "As": [2.06]}, "largest_move_of_a_host_atom_Å": 1.45, "the_cell's_moment_μB": 1, "moment_on_the_guest_μB": 0.02, "highest_filled_orbital": {"eV": 0.58, "percent_on_the_guest": 2}, "lowest_empty_orbital": {"eV": 1.54, "percent_on_the_guest": 2}}, "-1": {"nearest_atoms_Å": {"Se": [2.03, 2.05, 2.1], "As": [2.04]}, "largest_move_of_a_host_atom_Å": 1.46, "the_cell's_moment_μB": 0, "highest_filled_orbital": {"eV": 0.85, "percent_on_the_guest": 2}, "lowest_empty_orbital": {"eV": 2.19, "percent_on_the_guest": 0}}}}, "DD-RSH-CAM": {"moments_and_shares": "Hirshfeld's and Voronoi's, in our DFT code", "by_charge": {"+3": {"nearest_atoms_Å": {"Se": [1.93, 1.93, 1.98], "As": [2.91]}, "largest_move_of_a_host_atom_Å": 0.81, "the_cell's_moment_μB": 0, "highest_filled_orbital": {"eV": -0.14, "percent_on_the_guest": 0}, "lowest_empty_orbital": {"eV": 2.0, "percent_on_the_guest": 7}}, "+1": {"nearest_atoms_Å": {"Se": [2.04, 2.06, 2.08], "As": [2.11]}, "largest_move_of_a_host_atom_Å": 1.46, "the_cell's_moment_μB": 0, "highest_filled_orbital": {"eV": -0.05, "percent_on_the_guest": 1}, "lowest_empty_orbital": {"eV": 1.89, "percent_on_the_guest": 2}}, "0": {"nearest_atoms_Å": {"Se": [2.04, 2.04, 2.09], "As": [2.06]}, "largest_move_of_a_host_atom_Å": 1.45, "the_cell's_moment_μB": 1, "moment_on_the_guest_μB": 0.01, "highest_filled_orbital": {"eV": 0.58, "percent_on_the_guest": 2}, "lowest_empty_orbital": {"eV": 1.67, "percent_on_the_guest": 2}}, "-1": {"nearest_atoms_Å": {"Se": [2.03, 2.05, 2.1], "As": [2.05]}, "largest_move_of_a_host_atom_Å": 1.47, "the_cell's_moment_μB": 0, "highest_filled_orbital": {"eV": 0.85, "percent_on_the_guest": 2}, "lowest_empty_orbital": {"eV": 2.31, "percent_on_the_guest": 0}}}}}, "structure": {"host": {"relaxed_in": "r²SCAN+rVV10", "relaxed_by": "our DFT code", "cell": {"a": 4.322, "b": 9.996, "c": 12.807, "beta": 109.2}, "sites": [["As", "4e", 0.108, 0.1757, 0.4892], ["As", "4e", 0.3747, 0.1973, 0.7645], ["Se", "4e", 0.1281, 0.6193, 0.5974], ["Se", "4e", 0.3178, 0.0911, 0.3468], ["Se", "4e", 0.4401, 0.702, 0.3782]], "starting_structure": "a measured one from the Crystallography Open Database"}, "defect_in_r²SCAN+rVV10": {"supercell_vectors_Å": [[0.0, 9.996, 0.0], [0.104, 0.0, 12.094], [12.967, 0.0, 0.006]], "the_16_nearest_atoms_from_the_guest_by_charge_Å": {"+3": [["Se", -0.47, 1.61, 0.96], ["Se", -0.63, -0.6, -1.74], ["Se", 1.17, -1.37, 0.83], ["As", -0.14, -2.82, -0.86], ["Se", -2.99, -1.55, 0.91], ["Se", 1.83, 2.42, -1.98], ["As", -1.11, 3.51, -0.5], ["As", -0.26, -2.5, 2.82], ["Se", -0.61, -0.31, 3.73], ["Se", -2.59, 2.37, -2.04], ["As", 1.64, 2.65, 2.64], ["Se", 3.76, -0.76, -1.75], ["Se", 3.9, 1.63, 0.67], ["As", 2.14, -1.52, -3.4], ["Se", 1.47, -3.64, -2.42], ["As", -3.32, 2.43, 2.33]], "+1": [["Se", -0.75, 1.67, -0.91], ["Se", 1.02, -1.22, -1.33], ["Se", 1.16, 0.68, 1.61], ["As", -1.63, -1.14, 0.72], ["As", 1.82, 0.7, -2.58], ["As", -0.18, -0.29, 3.38], ["Se", -2.86, -1.28, -1.39], ["As", -2.27, 0.89, -2.56], ["Se", -3.13, 0.66, 1.6], ["Se", 3.48, 1.5, -0.98], ["Se", 1.28, -3.24, 2.16], ["As", 4.08, -0.54, 0.11], ["Se", -0.77, 3.76, 1.58], ["Se", -1.01, -0.28, -4.28], ["As", -1.47, -4.21, 0.53], ["Se", -0.79, 1.78, 4.47]], "0": [["Se", 1.09, -1.05, -1.38], ["Se", -0.85, 1.71, -0.77], ["As", -1.53, -1.24, 0.62], ["Se", 1.06, 0.66, 1.69], ["As", 1.8, 0.95, -2.51], ["Se", -2.98, -1.18, -1.26], ["As", -0.31, -0.26, 3.47], ["As", -2.36, 0.97, -2.43], ["Se", 3.38, 1.72, -0.83], ["As", 3.96, -0.35, 0.22], ["Se", -3.4, 0.88, 1.88], ["Se", 1.26, -3.16, 2.33], ["Se", -0.74, 3.79, 1.75], ["Se", -1.09, -0.15, -4.17], ["As", -1.38, -4.09, 0.7], ["As", 2.84, -3.86, 0.62]], "-1": [["Se", 1.11, -0.97, -1.4], ["As", -1.53, -1.19, 0.67], ["Se", -0.85, 1.74, -0.71], ["Se", 1.04, 0.68, 1.71], ["As", 1.77, 1.05, -2.5], ["Se", -3.04, -1.09, -1.15], ["As", -0.38, -0.21, 3.47], ["As", -2.4, 1.04, -2.35], ["Se", 3.32, 1.84, -0.8], ["As", 3.89, -0.23, 0.26], ["Se", 1.13, -3.1, 2.36], ["As", -1.33, -3.89, 0.73], ["Se", -3.55, 1.09, 1.96], ["Se", -1.15, -0.1, -4.12], ["Se", -0.85, 3.79, 1.85], ["As", 2.75, -3.73, 0.67]]}}}, "notes": {"on all the methods": ["Charges from +3 to −1 were calculated, in a supercell of 60 atoms whose images lie 10.0 Å apart. There, at one mean-value k-point, away from Γ, VASP relaxed 139 defect structures with PBEsol, and then, with r²SCAN+rVV10, the best at each charge that the defect held. A relaxation stops, often at its first step in the second functional, once it is predicted to gain under 4 meV more in the first or 8 meV in the second (16 after its first step), and that gain is counted. One that runs out of steps may have up to 50 meV left. The size correction (after Kumagai and Oba) uses a static permittivity of 7.4 to 14.9 by axis. Of the structures in PBEsol, 48 began from random places, at charges of +3, +1, 0 and −1, and eight of these came to no usable end. Where PBEsol left other forms near the best there, the lowest few were relaxed in r²SCAN+rVV10 too. Last, four in PBEsol began from the best structure of a nearby charge. That stage, with its finds carried to nearby charges, lowered the first supercell's own state by 0.17 eV at +3 and 0.36 eV at +2. Since the first supercell's size can decide between close structures, two more of them, at charges of +1 and −1, were relaxed in r²SCAN+rVV10 in a larger one too. No clearly lower state came of that.", "At a charge of +3 and +1 at least one starting structure didn't settle, or moved atoms too far out for this cell, and is left out. That near the valence-band top, and at so high a charge, (+3/+1) may not lie in the gap at all, given the error of the correction for the cell's size.", "Only its likeliest places and some random ones were calculated, so a lower one may have been missed.", "A guest that takes a host atom's site, and leaves that atom between the others, can count as this defect too, but the search often misses such forms. The values aren't compared with those of the two as separate defects, which may cost less.", "Only the nearest neighbours are listed, so longer bonds may be left out.", "Every value leaves out spin–orbit coupling, which in r²SCAN+rVV10 hardly changes the host's gap.", "The host was relaxed with its symmetry kept. On a coarser k-mesh that both codes took, VASP's gap with the supercell's PAW files differs from our DFT code's in HSE06 by −0.006 eV (−0.3%), and in DD-RSH-CAM by +0.011 eV (+0.5%).", "DD-RSH-CAM's share of exact exchange comes from the electronic permittivity in r²SCAN, and wasn't made self-consistent. Fitted to the screening in the random-phase approximation on r²SCAN's bands, its inverse range is 1.20 Å⁻¹.", "The search can still miss a lower structure. In 91 settled defects of a random sample, twelve further random starting structures at each charge that they held lowered the least energy at some Fermi level by over 0.1 eV in 11, in r²SCAN's first supercell. The median of those falls was 0.4 eV (17% of the gap), and the largest 1.9 eV. Counting unstable charges too, 27 of 424 states fell by over 0.1 eV. This record's values include no such further random structures.", "At a charge of +3 and +2, the stage with random starts replaced the search's earlier state, for a gain of under 0.5 eV. That earlier state didn't go on to any larger supercell or hybrid, where it could be the lower. ", "To scale any error here, 0.1 eV is 5% of this crystal's gap in HSE06. The tests and other runs of ours that the methods' notes cite mostly used earlier builds of the programs."], "on r²SCAN+rVV10": ["Aligned by the mean electrostatic potential, HSE06's valence-band top lies 0.25 eV below r²SCAN+rVV10's, and its conduction-band bottom 0.26 eV above r²SCAN+rVV10's, whose gap is 1.48 eV with the supercell's settings. Unless it is said below, a deep level stays put while those edges move, so its depth changes by that edge's shift.", "With r²SCAN+rVV10, VASP also relaxed the states that are stable or nearly so in a larger supercell, of 120 atoms whose images lie 15.7 Å apart, and corrected them likewise. That changed their energies by +0.03 eV at +3, −0.15 eV at +2, 0.00 eV at +1, +0.03 eV at 0 and +0.04 eV at −1. In that cell they and the perfect crystal were last relaxed with four k-points in place of one, which by itself changed their energies by up to 0.02 eV. The results include those changes, while the structures and the relaxation that follows a capture are the first cell's. Any other charge takes the change of the nearest one that was repeated. Counting from the valence-band top, the first cell alone gave (+3/+1) at 0.20 eV; (+1/0) at 0.98 eV; (0/−1) at 1.25 eV.", "The level (+3/+1) takes more than one electron at once (negative U), and there the charge +2 lies 0.53 eV higher.", "At a charge of +3, it has 3 Se at 1.93 to 1.99 Å, and 2 As atoms have moved 0.7 to 0.8 Å away from it. At a charge of +1, it has 3 Se at 2.05 to 2.09 Å and 1 As at 2.11 Å, and one As atom has moved 1.5 Å away from it. At a charge of 0, with one unpaired electron and 40% of the atoms' spin on one As, it has 3 Se at 2.05 to 2.10 Å and 1 As at 2.07 Å, and one As atom has moved 1.5 Å away from it. At a charge of −1, it has 3 Se at 2.04 to 2.11 Å and 1 As at 2.05 Å, and one As atom has moved 1.5 Å away from it.", "From its element at 0 K, whatever else that would form, it costs 0.24 eV less.", "At a charge of 0 the defect can capture a hole from the valence-band top, which frees 1.00 eV. The atoms then move, by 9.3 amu^½ Å in mass-weighted distance, and give 0.40 eV to phonons, so the emission peaks at 0.60 eV. Of that relaxation, 0.04 eV is the correction for the cell's size, mostly for the ions' polarisation beyond it. The motion and its forces are only those within the cell. By the forces that set off that motion, the phonons' mean energy is 13 meV, and so the Huang–Rhys factor is 30. That makes the band 0.17 eV wide at half its height in the cold, and 0.34 eV at 300 K. The two states' parabolas cross 0.22 eV up, which is the classical barrier to capture without light. Any error in HSE06's gap passes into these energies. Stiff modes rule the phonons' mean energy, so the Huang–Rhys factor is a lower bound. In our tests of an earlier version of this method in GaN, emission peaks were 0.15 to 0.9 eV too low, or 4 to 26% of its gap.", "The level (+3/+1) lies inside r²SCAN's own valence band, and would leave the gap if it moved with that edge to HSE06's.", "The chemical potentials rest on energies at 0 K in r²SCAN+rVV10, by our DFT code, of the elements, the host and any competing phases, each relaxed within its symmetry and searched for lower magnetic states in small cells. Those phases were picked from lists of known and predicted crystals by earlier calculations and learned potentials' estimates, so one may have been missed. Unmeasured cells that seem to be only the host with a little of the guest weren't counted.", "The potentials depend on a compound of which our lists have no measured structure. If it isn't really so stable, the defect would usually cost less."], "on HSE06": ["Our DFT code then relaxed the perfect cell and five of the defect's structures in HSE06, on the same lattice but without dispersion forces. The perfect cell's atoms moved by up to 0.04 Å, which gained 0.12 eV, and the defect's structures were given the same moves beforehand. The valence-band top and the gap of 2.04 eV are HSE06's by our DFT code for the crystal's own cell, whose atoms were relaxed likewise, but on a k-mesh and with its symmetry kept. That widened the gap by 0.04 eV.", "At each structure's end our DFT code searched for a lower electronic state, with the net spin free. The atoms were held in that search, so it can miss a state that is lower only once they have moved. For the states that count it found none more than 0.03 eV lower.", "With r²SCAN+rVV10, VASP also relaxed the states that are stable or nearly so in a larger supercell, of 120 atoms whose images lie 15.7 Å apart, and corrected them likewise. That changed their energies by +0.03 eV at +3, −0.15 eV at +2, 0.00 eV at +1, +0.03 eV at 0 and +0.04 eV at −1. In that cell they and the perfect crystal were last relaxed with four k-points in place of one, which by itself changed their energies by up to 0.02 eV. HSE06 wasn't run in that cell, and its energies at those charges are given the same changes. Any other charge takes the change of the nearest one that was repeated.", "As the Fermi level rises through the gap, the defect's charge goes from +3 to +1, then 0, then −1. (+3/+1) lies 0.17 eV above the valence-band top and 1.86 eV below the conduction-band bottom. It takes more than one electron at once (negative U), and there the charge +2 lies 0.48 eV higher. (+1/0) lies 1.08 eV above the valence-band top and 0.95 eV below the conduction-band bottom. (0/−1) lies 1.34 eV above the valence-band top and 0.70 eV below the conduction-band bottom.", "Counting from the valence-band top, the study from r²SCAN+rVV10's energies, in HSE06's gap of 2.00 eV on r²SCAN's structure, has (+3/+1) at 0.19 eV; (+1/0) at 1.00 eV; (0/−1) at 1.27 eV.", "At a charge of +3, it has 3 Se at 1.93 to 1.98 Å, and 2 As atoms have moved 0.6 to 0.8 Å away from it. At a charge of +1, it has 3 Se at 2.04 to 2.08 Å and 1 As at 2.11 Å, and one As atom has moved 1.5 Å away from it. At a charge of 0, with one unpaired electron and 43% of the atoms' spin on one As, it has 3 Se at 2.04 to 2.09 Å and 1 As at 2.06 Å, and one As atom has moved 1.4 Å away from it. At a charge of −1, it has 3 Se at 2.03 to 2.10 Å and 1 As at 2.04 Å, and one As atom has moved 1.5 Å away from it.", "The defect's own relaxation in HSE06 gained 0.05 eV at +3, 0.20 eV at +2, 0.02 eV at +1, 0.02 eV at 0 and 0.03 eV at −1.", "At a charge of 0 the defect can capture a hole from the valence-band top, which frees 1.08 eV. The atoms then move, by 9.3 amu^½ Å in mass-weighted distance, and give 0.52 eV to phonons, so the emission peaks at 0.56 eV. Of that relaxation, 0.04 eV is the correction for the cell's size, mostly for the ions' polarisation beyond it. The motion and its forces are only those within the cell. By the forces that set off that motion, the phonons' mean energy is 12 meV, and so the Huang–Rhys factor is 42. That makes the band 0.19 eV wide at half its height in the cold, and 0.39 eV at 300 K. The two states' parabolas cross 0.15 eV up, which is the classical barrier to capture without light. Any error in HSE06's gap passes into these energies. Stiff modes rule the phonons' mean energy, so the Huang–Rhys factor is a lower bound. This hybrid's light, as it's calculated here, wasn't checked against measurement."], "on DD-RSH-CAM": ["Our DFT code then relaxed the perfect cell and five of the defect's structures in DD-RSH-CAM, on the same lattice but without dispersion forces. The perfect cell's atoms moved by up to 0.04 Å, which gained 0.13 eV, and the defect's structures were given the same moves beforehand. The valence-band top and the gap of 2.16 eV are DD-RSH-CAM's by our DFT code for the crystal's own cell, whose atoms were relaxed likewise, but on a k-mesh and with its symmetry kept. That widened the gap by 0.04 eV. DD-RSH-CAM's share of exact exchange falls from 100% at short range to 11% at long range, which is the inverse of the crystal's electronic permittivity, and is half way between at 0.4 Å.", "At each structure's end our DFT code searched for a lower electronic state, with the net spin free. The atoms were held in that search, so it can miss a state that is lower only once they have moved. For the states that count it found none more than 0.03 eV lower.", "With r²SCAN+rVV10, VASP also relaxed the states that are stable or nearly so in a larger supercell, of 120 atoms whose images lie 15.7 Å apart, and corrected them likewise. That changed their energies by +0.03 eV at +3, −0.15 eV at +2, 0.00 eV at +1, +0.03 eV at 0 and +0.04 eV at −1. In that cell they and the perfect crystal were last relaxed with four k-points in place of one, which by itself changed their energies by up to 0.02 eV. DD-RSH-CAM wasn't run in that cell, and its energies at those charges are given the same changes. Any other charge takes the change of the nearest one that was repeated.", "As the Fermi level rises through the gap, the defect's charge goes from +3 to +1, then 0, then −1. (+3/+1) lies 0.25 eV above the valence-band top and 1.91 eV below the conduction-band bottom. It takes more than one electron at once (negative U), and there the charge +2 lies 0.47 eV higher. (+1/0) lies 1.16 eV above the valence-band top and 1.00 eV below the conduction-band bottom. (0/−1) lies 1.40 eV above the valence-band top and 0.75 eV below the conduction-band bottom.", "Counting from the valence-band top, the study from r²SCAN+rVV10's energies, in HSE06's gap of 2.0 eV, has (+3/+1) at 0.19 eV; (+1/0) at 1.00 eV; (0/−1) at 1.27 eV. That puts (+3/+1) 1.81 eV, (+1/0) 1.00 eV and (0/−1) 0.73 eV below HSE06's conduction-band bottom.", "At a charge of +3, it has 3 Se at 1.93 to 1.98 Å, and 2 As atoms have moved 0.6 to 0.8 Å away from it. At a charge of +1, it has 3 Se at 2.04 to 2.08 Å and 1 As at 2.11 Å, and one As atom has moved 1.5 Å away from it. At a charge of 0, with one unpaired electron and 42% of the atoms' spin on one As, it has 3 Se at 2.04 to 2.09 Å and 1 As at 2.06 Å, and one As atom has moved 1.5 Å away from it. At a charge of −1, it has 3 Se at 2.03 to 2.10 Å and 1 As at 2.05 Å, and one As atom has moved 1.5 Å away from it.", "The defect's own relaxation in DD-RSH-CAM gained 0.04 eV at +3, 0.20 eV at +2, 0.02 eV at +1, 0.02 eV at 0 and 0.03 eV at −1.", "At a charge of 0 the defect can capture a hole from the valence-band top, which frees 1.16 eV. The atoms then move, by 9.4 amu^½ Å in mass-weighted distance, and give 0.52 eV to phonons, so the emission peaks at 0.64 eV. Of that relaxation, 0.04 eV is the correction for the cell's size, mostly for the ions' polarisation beyond it. The motion and its forces are only those within the cell. By the forces that set off that motion, the phonons' mean energy is 13 meV, and so the Huang–Rhys factor is 41. That makes the band 0.19 eV wide at half its height in the cold, and 0.39 eV at 300 K. The two states' parabolas cross 0.20 eV up, which is the classical barrier to capture without light. Any error in DD-RSH-CAM's gap passes into these energies. Stiff modes rule the phonons' mean energy, so the Huang–Rhys factor is a lower bound. This hybrid's light, as it's calculated here, wasn't checked against measurement."]}, "run_times": ["HSE06 single point, with a search for lower states, in our DFT code, 2 runs (60 to 61 atoms): 230 to 299 s each on 8 vCPUs (AMD EPYC, Intel Xeon).", "HSE06 relaxation, with a search for lower states, in our DFT code, 7 runs (60 to 61 atoms): 295 to 4,695 s each on 8 vCPUs (AMD EPYC, Intel Xeon).", "HSE06 band edges of the host in our DFT code (20 atoms): 18 s on 16 vCPUs (AMD EPYC).", "HSE06 relaxation of the host's own cell in our DFT code (20 atoms): 133 s on 8 vCPUs (Intel Xeon).", "HSE06 band edges of the host in our DFT code (20 atoms): 52 s on 8 vCPUs (AMD EPYC).", "DD-RSH-CAM single point, with a search for lower states, in our DFT code, 2 runs (60 to 61 atoms): 623 to 1,129 s each on 8 vCPUs (Intel Xeon).", "DD-RSH-CAM relaxation, with a search for lower states, in our DFT code, 7 runs (60 to 61 atoms): 500 to 2,299 s each on 8 vCPUs (AMD EPYC, Intel Xeon).", "DD-RSH-CAM band edges of the host in our DFT code (20 atoms): 24 s on 16 vCPUs (AMD EPYC).", "DD-RSH-CAM relaxation of the host's own cell in our DFT code (20 atoms): 84 s on 8 vCPUs (AMD EPYC).", "DD-RSH-CAM band edges of the host in our DFT code (20 atoms): 127 s on 8 vCPUs (Intel Xeon).", "HSE06 single point of a reference in our DFT code (12 atoms): 18 s on 8 vCPUs (AMD EPYC).", "r²SCAN+rVV10 single point, with a search for lower states, in our DFT code, 5 runs (60 to 61 atoms): 83 to 161 s each on 8 vCPUs (AMD EPYC, Intel Xeon).", "r²SCAN+rVV10 single point of a reference in our DFT code (12 atoms): 3 s on 8 vCPUs (AMD EPYC).", "G₀W₀ of the host in our DFT code (20 atoms): 68 s on 16 vCPUs (Intel Xeon).", "G₀W₀ of a doped supercell in our DFT code, 2 runs (61 atoms): 101 to 105 s each on 16 vCPUs (AMD EPYC)."]}